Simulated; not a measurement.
{"material": "amorphous As₄₅Se₅₅", "family": "selector and phase-change alloys", "design": {"base": "As", "second": "Se", "second_percent": 55, "third": null, "third_percent": 0, "fourth": null, "fourth_percent": 0}, "nominal_atomic_percent": {"As": 45.0, "Se": 55.0}, "method": "One cell of this glass, which learned potentials quenched from the melt and DFT then relaxed. One cell's values scatter about the glass's. The melts were cooled under a load, which was chosen to bring six trial glasses near their measured densities. So fast a quench leaves more disorder than a real glass has, and the composition may really crystallise or unmix. VASP then calculated the cells in r²SCAN+rVV10 at one k-point, without spin. A cell counts as relaxed if no force is over 0.15 eV/Å. A learned potential proposes how the ions follow a strain or a field, and directions in which it slides are pinned. That can leave one cell's modulus a fifth too high. The moduli are Voigt's averages, an upper bound. Neighbours are counted within 0.4 Å of the sum of their covalent radii but not across four-membered rings, and their means are over the atoms. The mean bond length averages each kind of bond's median. The formation energy is from the elements' crystals and molecules, whose runs had their own cutoff and k-meshes, with no correction. The electrons' responses are plain r²SCAN's. The spectrum is of independent electrons on a finer mesh, with the empty bands raised by HSE06's shift. Tauc's line is fitted where α is 100,000 to 400,000 per cm. The index is at 1550 nm, from that spectrum alone. The index leaves out the defects' absorption, below the Tauc gap or under 0.25 eV in r²SCAN. A nearly gapless cell's index can be a fifth from the others'.", "check_against_measurements": {"summary": "Against measurements on chalcogenide films and glasses, this method's mean error, and its root-mean-square error in a change, were: density 3% low and 4% (32 cases, and 1 with no value); Young's modulus 14% low and 20% (32 cases); index 7% high and 11% (18 cases); dielectric constant κ 4% high and 24% (8 cases, and 2 with no value); Tauc gap 22% low and 29% (27 cases). Over amorphous materials of all sorts, they were 1% high and 2% for 50 bond lengths, and 1% high and 13% for 53 coordination numbers. Between like materials the Tauc gap did no better than predicting no change. There were too few cases to judge dielectric constant κ. No formation energy or thermal conductivity was compared.", "properties": {"density": {"bar": "met", "least_change_taken_as_resolved": "10%"}, "Young's modulus": {"bar": "missed, with an error in a change of 20%, against a bar of 13% and 44% for predicting no change", "least_change_taken_as_resolved": "22%"}, "refractive index": {"bar": "missed, with an error in a change of 11%, against a bar of 3.5% and 22% for predicting no change", "least_change_taken_as_resolved": "13%"}, "mean bond length": {"bar": "missed, with an error in a change of 2.7% among films, against a bar of 2% and 22% for predicting no change", "least_change_taken_as_resolved": "4%"}, "mean coordination number": {"bar": "missed, with an error in a change of 13% (15% among films), against a bar of 10% and 69% for predicting no change", "least_change_taken_as_resolved": "17%"}}, "failed": {"Tauc gap, between like materials": "an error in a change of 29%, against a bar of 9% and 24% for predicting no change"}}, "atoms_in_the_cell": {"As": 44, "Se": 54}, "density_g_per_cm3": 4.384, "youngs_modulus_gpa": 12.958, "mean_coordination": 2.449, "mean_bond_length_angstrom": 2.436, "formation_energy_ev_per_atom": -0.023, "bulk_modulus_gpa": 12.59, "shear_modulus_gpa": 4.877, "failures": [], "structure_from_the_learned_potential": {"cubic_cell_side_angstrom": 14.127, "positions_angstrom": {"As": [[7.747, 7.439, 9.326], [5.236, 8.094, 11.744], [8.637, 4.294, 9.542], [5.477, 1.719, 9.209], [8.525, 12.47, 13.632], [13.922, 0.822, 1.733], [13.302, 6.36, 8.454], [4.107, 12.11, 10.277], [8.411, 0.429, 7.472], [7.227, 10.444, 7.298], [12.602, 7.189, 2.172], [12.233, 7.205, 4.573], [3.665, 2.124, 12.473], [13.886, 11.886, 3.392], [12.733, 9.501, 5.508], [0.497, 7.771, 6.833], [10.963, 1.564, 9.96], [1.392, 3.041, 13.169], [3.025, 13.631, 8.568], [4.034, 10.968, 2.972], [10.577, 0.26, 1.387], [4.805, 14.116, 3.739], [6.257, 11.32, 1.967], [12.996, 3.122, 3.994], [4.393, 13.097, 13.463], [6.598, 6.139, 3.918], [12.611, 5.679, 13.688], [5.096, 2.773, 6.954], [9.738, 7.09, 4.346], [10.786, 11.741, 7.475], [2.042, 1.779, 2.219], [11.592, 9.102, 0.945], [12.721, 4.811, 11.293], [7.534, 4.082, 4.912], [12.934, 12.287, 14.08], [11.391, 12.043, 11.028], [3.576, 5.912, 6.105], [2.166, 7.25, 9.973], [9.729, 1.651, 4.674], [9.602, 6.34, 1.949], [0.836, 6.503, 13.719], [4.347, 8.87, 5.425], [5.898, 4.64, 12.476], [0.092, 14.033, 10.119]], "Se": [[6.584, 4.656, 7.068], [1.205, 2.519, 4.36], [4.711, 6.502, 13.455], [1.009, 12.283, 8.719], [5.201, 2.999, 0.003], [2.644, 13.627, 2.606], [8.796, 13.617, 5.272], [4.305, 5.35, 3.828], [4.923, 10.815, 14.097], [6.575, 8.352, 6.302], [4.466, 11.259, 5.374], [6.349, 13.698, 1.907], [2.529, 12.416, 12.054], [9.584, 12.184, 1.679], [9.494, 5.066, 11.708], [1.334, 6.158, 5.271], [11.289, 7.288, 7.858], [0.994, 4.328, 11.183], [4.787, 2.276, 3.682], [9.409, 10.078, 6.347], [9.672, 0.453, 13.272], [12.052, 0.973, 4.663], [3.013, 3.894, 7.322], [7.382, 5.446, 1.753], [0.769, 10.031, 4.57], [2.35, 8.693, 7.98], [12.73, 0.831, 8.474], [2.016, 4.697, 0.636], [5.818, 13.341, 11.482], [13.981, 7.779, 10.35], [9.701, 10.846, 12.296], [12.799, 2.939, 1.595], [0.756, 7.643, 1.747], [4.458, 8.599, 3.001], [4.201, 3.893, 10.91], [2.954, 8.924, 11.466], [8.68, 7.321, 11.54], [7.557, 2.264, 10.365], [10.621, 3.428, 8.493], [9.762, 4.887, 5.334], [9.059, 1.837, 2.38], [11.642, 10.377, 9.305], [5.45, 6.65, 9.803], [11.677, 11.02, 3.817], [13.391, 11.125, 12.049], [9.261, 8.66, 1.399], [6.12, 13.931, 7.723], [11.926, 7.872, 13.002], [0.038, 0.201, 13.586], [2.042, 1.352, 9.73], [9.115, 12.726, 8.888], [11.9, 2.628, 11.937], [0.399, 11.026, 1.206], [7.457, 9.788, 9.633]]}}, "structure_relaxed_by_dft": {"cubic_cell_side_angstrom": 14.201, "positions_angstrom": {"As": [[7.726, 7.703, 9.322], [5.38, 8.215, 11.969], [8.784, 3.952, 9.528], [6.058, 1.224, 10.004], [8.831, 12.858, 13.344], [14.026, 0.609, 1.943], [13.854, 6.539, 8.264], [3.736, 12.183, 9.825], [8.867, 0.465, 7.514], [7.106, 10.644, 7.295], [12.45, 6.85, 2.136], [12.122, 6.998, 4.604], [4.175, 2.195, 12.395], [13.016, 11.652, 3.006], [12.04, 9.415, 5.341], [0.646, 8.443, 6.964], [11.422, 1.406, 10.14], [1.804, 2.925, 13.06], [3.075, 13.999, 8.225], [3.357, 11.182, 2.668], [10.632, 0.083, 1.615], [4.554, 0.116, 4.607], [5.689, 11.972, 2.343], [12.588, 3.312, 3.502], [4.972, 13.492, 13.058], [6.447, 6.131, 4.046], [12.846, 5.408, 13.532], [4.314, 2.848, 7.08], [9.617, 6.902, 4.326], [10.815, 11.496, 7.448], [1.868, 1.749, 2.782], [11.401, 8.651, 0.774], [13.408, 4.624, 11.176], [7.259, 4.147, 5.316], [13.209, 12.34, 13.976], [11.585, 12.026, 10.933], [3.447, 6.231, 6.057], [2.47, 7.503, 9.998], [9.577, 1.757, 4.632], [9.619, 5.596, 2.162], [0.952, 6.258, 13.942], [4.187, 8.887, 4.991], [6.243, 4.861, 12.732], [0.429, 0.084, 10.348]], "Se": [[6.046, 4.521, 7.386], [0.69, 3.251, 4.239], [4.78, 6.556, 13.609], [1.375, 12.333, 8.913], [5.563, 3.022, 14.169], [2.156, 13.988, 4.228], [8.895, 13.709, 5.314], [4.118, 5.536, 3.774], [5.664, 11.408, 14.155], [6.327, 8.626, 6.249], [3.458, 11.159, 5.107], [5.397, 0.2, 2.351], [2.905, 12.787, 11.979], [9.097, 12.365, 1.475], [10.012, 5.494, 10.939], [1.377, 7.07, 5.121], [11.692, 7.142, 7.778], [1.628, 4.53, 11.269], [4.527, 2.523, 4.657], [9.246, 9.843, 6.598], [10.412, 0.526, 13.45], [11.955, 1.271, 4.656], [2.416, 4.298, 7.106], [7.301, 4.889, 2.152], [14.173, 10.414, 4.758], [2.738, 8.98, 8.016], [12.972, 0.331, 8.598], [2.14, 4.359, 0.732], [6.313, 13.167, 11.038], [0.108, 7.765, 10.361], [10.097, 10.94, 12.485], [12.801, 2.566, 1.216], [0.566, 7.307, 1.899], [4.405, 8.976, 2.556], [4.775, 4.052, 10.952], [3.113, 9.073, 11.679], [8.682, 7.356, 11.517], [8.189, 1.992, 10.895], [11.014, 3.297, 8.751], [9.368, 5.171, 6.029], [9.067, 1.789, 2.304], [11.779, 10.258, 9.299], [5.525, 6.832, 9.945], [10.956, 10.501, 3.435], [13.736, 11.316, 11.877], [9.181, 7.679, 1.036], [6.47, 0.425, 7.745], [12.287, 7.674, 12.899], [0.792, 14.024, 14.106], [2.192, 1.609, 9.529], [9.231, 12.704, 8.862], [13.097, 2.235, 11.76], [14.085, 10.56, 1.102], [7.205, 10.005, 9.66]]}}, "run_times": ["melt and quench on a learned NEP in LAMMPS, and an anneal on PET-MAD-S 1.6, 6 runs (98 to 102 atoms): 1,092 to 1,535 s each on 4 vCPUs (AMD EPYC).", "r²SCAN+rVV10 relaxation in VASP, 6 runs (98 to 102 atoms): 554 to 2,174 s each on 16 vCPUs (AMD EPYC, Intel Xeon).", "r²SCAN response to a field in VASP, 4 runs (98 to 102 atoms): 1,520 to 2,463 s each on 16 vCPUs (AMD EPYC).", "r²SCAN+rVV10 force constants in VASP, 4 runs (98 to 102 atoms): 531 to 682 s each on 16 vCPUs (AMD EPYC).", "r²SCAN+rVV10 elastic constants in VASP, 6 runs (98 to 102 atoms): 700 to 1,324 s each on 16 vCPUs (AMD EPYC, Intel Xeon).", "HSE06 levels in VASP, 4 runs (98 to 102 atoms): 207 to 293 s each on 16 vCPUs (AMD EPYC, Intel Xeon).", "r²SCAN optical spectrum in VASP, 4 runs (98 to 102 atoms): 321 to 637 s each on 16 vCPUs (AMD EPYC)."]}